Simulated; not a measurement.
{"material": "Ta₅B₆ on InP(110)", "family": "metallic compounds on III–V and II–VI semiconductors", "design": {"semiconductor": "InP", "face": "(110)", "contact": "Ta5B6"}, "name": "Ta₅B₆ on InP(110)", "semiconductor": "InP", "semiconductor_face": "(110)", "contact": "Ta5B6", "contact_structure": "relaxed from COD 1511648", "contact_space_group": "Cmmm", "spin": "none, so any magnetic order is left out", "terminating_element": null, "segregated_element": null, "method": "Periodic cells of alternating semiconductor and contact, each with two interfaces and its own orientation of the contact, which takes the strain. The learned potential PET-MAD chose each cell's endings and arrangement. Our DFT code then relaxed all but the semiconductor's middle in r²SCAN (PAW, 480 eV). A barrier joins r²SCAN's Fermi level to the bulk's HSE06 band edges through the electrostatic potential in that middle, with spin–orbit coupling in the valence edge. It and the interface energy are means of the cell's two interfaces. The interface energy is against the bulk semiconductor and the strained contact, whose strain energy is the learned potential's, at the chemical potentials given, which are in the middle of any range that is left free, and against the pure element for any added atoms. That with no reservoir has each cell at the potentials that favour it least, of those that the two crystals allow. A relaxation has settled once its forces are under 0.12 eV/Å and the next step promises under 0.03 eV, or once they are under 0.35 eV/Å and two steps have gained under 0.03 eV.", "check_against_measurements": {"summary": "This method failed its comparison with measurements on such contacts. Against 47 published barriers of cleanly laid contacts on III–V crystals, nearly all pure metals and two on an antimony-covered face, it was 0.30 eV off (root mean square), and 0.19 eV too low on average. The difference between two contacts on one crystal was 0.22 eV off, which is worse than the 0.17 eV of predicting none, though the difference between two semiconductors under one metal did beat that. These compounds, the ordered alloys and interface energies are unchecked. So these values are this method's, and aren't known to be a real contact's.", "properties": {}}, "notes": ["every interface is clean and at 0 K; the search lets the outer 3 to 4 Å of each crystal mix, which for a reactive metal can take up most or all of the contact, as that may be only 11 Å thick", "the search is short and can miss the lowest arrangement, and the barriers have no image lowering or band bending", "the k-mesh is shifted to leave out the zone's centre, so states at a band's very edge aren't sampled; a negative barrier means that the Fermi level lies in the band, and its size is rough", "VASP supplied the band edges' small steps from the k-mesh to the true extrema, and the spin–orbit shift"], "electron_barrier_eV": 0.54, "hole_barrier_eV": 0.79, "hse06_band_gap_eV": 1.34, "interface_energy_J_per_m2": 1.77, "interface_energy_with_no_reservoir_J_per_m2": 2.52, "values_are": "means over the cells", "cells_without_a_result": 0, "barrier_standard_error_eV": 0.1, "barrier_standard_error_is": "from the 0.14 eV by which such a contact's cells usually scatter", "chemical_potentials_against_the_elements_eV": {"In": -0.38, "P": -0.38, "Ta": -0.93, "B": -0.78}, "cells": [{"contact_face": "(010)", "contact_strains_percent": [3.7, 2.2], "area_angstrom2": 98.6, "formula": "B54In49P49Ta55", "electron_barrier_eV": 0.52, "hole_barrier_eV": 0.82, "interface_energy_J_per_m2": 1.8, "rough_electron_barriers_at_the_semiconductors_upper_and_lower_faces_from_the_field_in_its_middle_eV": [0.38, 0.65], "k_mesh": [4, 4, 1], "largest_force_eV_per_angstrom": 0.095, "relaxation_settled": true, "thickest_mixed_layer_angstrom": 0.6, "contact_atoms": 109, "contact_atoms_over_3.6_angstrom_from_the_semiconductors": 57, "structure_from_the_learned_potential": {"lattice_angstrom": [[8.349, 5.904, 0.0], [-8.349, 5.904, 0.0], [-4.161, 0.375, 38.594]], "species": ["Ta", "Ta", "Ta", "Ta", "Ta", "Ta", "Ta", "Ta", "Ta", "B", "B", "B", "B", "B", "B", "B", "B", "B", "B", "B", "B", "B", "B", "B", "B", "B", "B", "Ta", "Ta", "Ta", "Ta", "Ta", "Ta", "Ta", "Ta", "Ta", "P", "P", "P", "P", "Ta", "In", "In", "In", "In", "In", "P", "P", "P", "In", "In", "In", "In", "P", "In", "In", "In", "P", "P", "P", "P", "In", "In", "In", "In", "In", "P", "P", "P", "P", "In", "In", "In", "In", "P", "P", "P", "P", "In", "In", "In", "In", "P", "P", "P", "P", "In", "In", "In", "In", "P", "P", "P", "P", "In", "In", "In", "In", "P", "P", "P", "P", "In", "In", "In", "In", "P", "P", "P", "P", "P", "P", "In", "In", "In", "P", "In", "P", "In", "P", "P", "In", "In", "P", "In", "P", "In", "In", "In", "In", "P", "P", "P", "P", "P", "Ta", "Ta", "Ta", "Ta", "Ta", "Ta", "Ta", "Ta", "Ta", "B", "B", "B", "B", "B", "B", "B", "B", "B", "B", "B", "B", "B", "B", "B", "B", "B", "B", "Ta", "Ta", "Ta", "Ta", "Ta", "Ta", "Ta", "Ta", "Ta", "Ta", "Ta", "Ta", "Ta", "Ta", "Ta", "Ta", "Ta", "Ta", "B", "B", "B", "B", "B", "B", "B", "B", "B", "B", "B", "B", "B", "B", "B", "B", "B", "B", "Ta", "Ta", "Ta", "Ta", "Ta", "Ta", "Ta", "Ta", "Ta"], "cartesian_positions_angstrom": [[1.771, 5.226, -16.401], [3.626, 2.601, -16.401], [-1.009, 3.254, -16.399], [0.85, 0.645, -16.398], [6.413, 4.56, -16.398], [4.561, 7.185, -16.394], [2.723, 9.825, -16.39], [-0.087, 7.846, -16.379], [-2.873, 5.868, -16.364], [2.236, 7.511, -15.7], [0.387, 10.148, -15.7], [1.316, 2.928, -15.694], [4.082, 4.898, -15.692], [6.873, 6.874, -15.685], [-0.552, 5.562, -15.672], [-5.194, 6.209, -15.674], [-2.39, 8.166, -15.674], [-3.318, 3.574, -15.66], [0.378, 4.245, -14.769], [5.024, 3.572, -14.757], [7.801, 5.561, -14.755], [1.326, 8.842, -14.752], [3.149, 6.202, -14.684], [-2.383, 2.262, -14.675], [2.234, 1.638, -14.662], [-1.459, 6.866, -14.632], [-4.267, 4.865, -14.599], [2.7, 3.929, -13.939], [5.485, 5.848, -13.94], [-0.073, 1.949, -13.932], [3.635, 8.495, -13.935], [-3.825, 7.148, -13.924], [-6.576, 5.226, -13.908], [0.859, 6.53, -13.9], [-0.97, 9.205, -13.901], [-1.965, 4.562, -13.871], [0.392, 4.218, -12.766], [-3.345, 9.423, -12.747], [1.372, 8.819, -12.716], [7.807, 5.595, -12.712], [-4.244, 4.875, -12.169], [-2.534, 2.237, -11.962], [-6.038, 7.21, -11.747], [-2.01, 6.795, -11.56], [3.716, 5.887, -11.504], [0.874, 6.434, -10.774], [-4.234, 4.535, -9.625], [-0.028, 10.508, -9.582], [4.209, 4.402, -9.397], [-1.952, 8.882, -9.408], [1.962, 8.939, -9.387], [2.109, 2.883, -9.365], [-2.072, 3.049, -9.357], [0.085, 4.451, -9.28], [-0.022, 11.739, -7.374], [-4.193, 5.891, -7.361], [4.19, 5.905, -7.324], [-2.077, 1.5, -7.326], [-2.098, 7.379, -7.316], [2.12, 7.414, -7.303], [-6.287, 7.338, -7.27], [0.018, 5.953, -7.23], [-2.087, 8.855, -5.218], [2.087, 2.952, -5.218], [2.087, 8.855, -5.218], [-2.087, 2.952, -5.218], [-4.174, 4.428, -5.218], [0.0, 10.331, -5.218], [0.0, 4.428, -5.218], [4.174, 4.428, -5.218], [0.0, 0.0, -3.131], [4.174, 5.904, -3.131], [-4.174, 5.904, -3.131], [0.0, 5.904, -3.131], [-2.087, 7.38, -3.131], [-6.262, 7.38, -3.131], [2.087, 7.38, -3.131], [6.262, 7.38, -3.131], [2.087, 2.952, -1.044], [-2.087, 2.952, -1.044], [-2.087, 8.855, -1.044], [2.087, 8.855, -1.044], [0.0, 10.331, -1.044], [4.174, 4.428, -1.044], [-4.174, 4.428, -1.044], [0.0, 4.428, -1.044], [4.174, 5.904, 1.044], [0.0, 5.904, 1.044], [-8.349, 5.904, 1.044], [-4.174, 5.904, 1.044], [-6.262, 7.38, 1.044], [6.262, 7.38, 1.044], [-2.087, 7.38, 1.044], [2.087, 7.38, 1.044], [-2.087, 2.952, 3.131], [2.087, 8.855, 3.131], [2.087, 2.952, 3.131], [-2.087, 8.855, 3.131], [4.174, 4.428, 3.131], [0.0, 4.428, 3.131], [0.0, 10.331, 3.131], [-4.174, 4.428, 3.131], [0.0, 5.904, 5.218], [-4.174, 5.904, 5.218], [4.174, 5.904, 5.218], [0.0, 0.0, 5.218], [6.262, 7.38, 5.218], [2.087, 7.38, 5.218], [-6.262, 7.38, 5.218], [-2.087, 7.38, 5.218], [-0.03, 10.308, 7.271], [4.178, 4.41, 7.278], [-2.065, 2.968, 7.283], [2.076, 8.855, 7.296], [2.078, 2.957, 7.312], [-4.176, 4.431, 7.324], [-2.101, 8.792, 7.363], [0.01, 4.465, 7.38], [4.2, 5.99, 9.284], [-6.221, 7.308, 9.362], [-2.035, 1.522, 9.37], [0.029, 11.707, 9.427], [-0.016, 6.056, 9.426], [2.086, 7.498, 9.451], [-4.018, 5.826, 9.505], [-2.092, 7.502, 9.577], [1.022, 9.449, 11.192], [-2.834, 3.298, 11.251], [1.883, 2.694, 11.588], [4.53, 4.419, 11.609], [-0.087, 5.198, 12.308], [-1.916, 7.95, 12.403], [-4.776, 5.896, 12.417], [2.771, 7.22, 12.451], [7.364, 6.558, 12.471], [-2.371, 5.636, 13.584], [0.398, 7.562, 13.588], [3.17, 9.517, 13.625], [-0.526, 2.96, 13.62], [2.211, 4.956, 13.635], [5.056, 6.932, 13.639], [-1.467, 10.183, 13.653], [-4.21, 8.184, 13.661], [-7.027, 6.255, 13.661], [4.568, 4.623, 14.361], [0.857, 9.865, 14.362], [-2.848, 3.308, 14.364], [1.782, 2.631, 14.397], [-0.07, 5.277, 14.438], [-4.708, 5.924, 14.471], [-1.919, 7.9, 14.475], [2.723, 7.226, 14.475], [7.357, 6.576, 14.487], [-3.776, 4.613, 15.377], [-0.992, 6.58, 15.378], [0.851, 3.952, 15.377], [1.78, 8.551, 15.384], [3.65, 5.918, 15.39], [-2.855, 9.214, 15.398], [-1.924, 1.998, 15.397], [-5.642, 7.237, 15.402], [-0.066, 11.167, 15.412], [-1.462, 4.291, 16.084], [3.176, 3.63, 16.091], [-0.524, 8.877, 16.102], [4.111, 8.227, 16.102], [-6.099, 4.936, 16.106], [1.318, 6.252, 16.103], [5.956, 5.594, 16.107], [-3.312, 6.902, 16.112], [0.397, 1.666, 16.113], [1.79, 8.55, 17.922], [-0.995, 6.583, 17.923], [-3.78, 4.614, 17.921], [-0.067, 11.174, 17.925], [-2.851, 9.206, 17.922], [-5.634, 7.238, 17.925], [-1.923, 1.993, 17.92], [3.642, 5.925, 17.92], [0.859, 3.959, 17.919], [4.107, 8.222, 18.625], [1.325, 6.254, 18.627], [-1.46, 4.288, 18.621], [-6.098, 4.943, 18.632], [-0.531, 8.879, 18.629], [-3.316, 6.911, 18.632], [0.396, 1.663, 18.632], [5.963, 5.6, 18.63], [3.178, 3.63, 18.628], [3.179, 9.534, 19.675], [0.396, 7.566, 19.676], [-2.388, 5.6, 19.672], [-7.026, 6.254, 19.684], [-1.458, 10.19, 19.677], [-4.243, 8.223, 19.68], [-0.532, 2.976, 19.673], [5.035, 6.911, 19.674], [2.252, 4.94, 19.672], [2.716, 7.238, 20.381], [-0.068, 5.27, 20.381], [-2.853, 3.306, 20.38], [0.861, 9.861, 20.387], [-1.922, 7.898, 20.383], [-4.709, 5.928, 20.388], [7.356, 6.585, 20.386], [4.574, 4.616, 20.383], [1.785, 2.642, 20.388]]}, "structure_relaxed_in_r2scan": {"lattice_angstrom": [[8.349, 5.904, 0.0], [-8.349, 5.904, 0.0], [-4.147, 0.343, 38.598]], "species": ["Ta", "Ta", "Ta", "Ta", "Ta", "Ta", "Ta", "Ta", "Ta", "B", "B", "B", "B", "B", "B", "B", "B", "B", "B", "B", "B", "B", "B", "B", "B", "B", "B", "Ta", "Ta", "Ta", "Ta", "Ta", "Ta", "Ta", "Ta", "Ta", "P", "P", "P", "P", "Ta", "In", "In", "In", "In", "In", "P", "P", "P", "In", "In", "In", "In", "P", "In", "In", "In", "P", "P", "P", "P", "In", "In", "In", "In", "In", "P", "P", "P", "P", "In", "In", "In", "In", "P", "P", "P", "P", "In", "In", "In", "In", "P", "P", "P", "P", "In", "In", "In", "In", "P", "P", "P", "P", "In", "In", "In", "In", "P", "P", "P", "P", "In", "In", "In", "In", "P", "P", "P", "P", "P", "P", "In", "In", "In", "P", "In", "P", "In", "P", "P", "In", "In", "P", "In", "P", "In", "In", "In", "In", "P", "P", "P", "P", "P", "Ta", "Ta", "Ta", "Ta", "Ta", "Ta", "Ta", "Ta", "Ta", "B", "B", "B", "B", "B", "B", "B", "B", "B", "B", "B", "B", "B", "B", "B", "B", "B", "B", "Ta", "Ta", "Ta", "Ta", "Ta", "Ta", "Ta", "Ta", "Ta", "Ta", "Ta", "Ta", "Ta", "Ta", "Ta", "Ta", "Ta", "Ta", "B", "B", "B", "B", "B", "B", "B", "B", "B", "B", "B", "B", "B", "B", "B", "B", "B", "B", "Ta", "Ta", "Ta", "Ta", "Ta", "Ta", "Ta", "Ta", "Ta"], "cartesian_positions_angstrom": [[1.765, 5.246, -16.413], [3.616, 2.612, -16.406], [-1.02, 3.264, -16.426], [0.842, 0.656, -16.41], [6.41, 4.573, -16.415], [4.55, 7.194, -16.401], [2.716, 9.837, -16.414], [-0.095, 7.858, -16.407], [-2.882, 5.878, -16.393], [2.227, 7.515, -15.704], [0.384, 10.157, -15.72], [1.306, 2.94, -15.702], [4.074, 4.914, -15.7], [6.862, 6.886, -15.7], [-0.571, 5.575, -15.693], [-5.201, 6.223, -15.668], [-2.39, 8.17, -15.671], [-3.326, 3.588, -15.671], [0.365, 4.26, -14.775], [5.014, 3.599, -14.759], [7.783, 5.573, -14.755], [1.324, 8.858, -14.763], [3.126, 6.209, -14.688], [-2.379, 2.291, -14.712], [2.222, 1.656, -14.674], [-1.472, 6.873, -14.664], [-4.276, 4.888, -14.641], [2.684, 3.927, -13.938], [5.472, 5.87, -13.934], [-0.092, 1.98, -13.94], [3.614, 8.525, -13.939], [-3.841, 7.155, -13.903], [-6.585, 5.234, -13.912], [0.824, 6.551, -13.885], [-0.964, 9.228, -13.906], [-1.981, 4.581, -13.867], [0.372, 4.223, -12.764], [-3.349, 9.42, -12.739], [1.379, 8.802, -12.693], [7.814, 5.665, -12.712], [-4.262, 4.873, -12.202], [-2.646, 2.26, -11.938], [-6.05, 7.089, -11.605], [-2.045, 6.641, -11.438], [3.761, 5.868, -11.404], [0.947, 6.517, -10.812], [-4.223, 4.51, -9.598], [-0.008, 10.533, -9.616], [4.245, 4.337, -9.354], [-1.907, 8.858, -9.398], [1.974, 8.973, -9.356], [2.101, 2.905, -9.354], [-2.068, 3.028, -9.34], [0.075, 4.477, -9.377], [-0.012, 11.735, -7.376], [-4.188, 5.886, -7.372], [4.2, 5.898, -7.32], [-2.065, 1.482, -7.305], [-2.076, 7.359, -7.307], [2.121, 7.398, -7.3], [-6.282, 7.34, -7.271], [0.032, 5.917, -7.262], [-2.087, 8.855, -5.218], [2.087, 2.952, -5.218], [2.087, 8.855, -5.218], [-2.087, 2.952, -5.218], [-4.174, 4.428, -5.218], [0.0, 10.331, -5.218], [0.0, 4.428, -5.218], [4.174, 4.428, -5.218], [0.0, 0.0, -3.131], [4.174, 5.904, -3.131], [-4.174, 5.904, -3.131], [0.0, 5.904, -3.131], [-2.087, 7.38, -3.131], [-6.262, 7.38, -3.131], [2.087, 7.38, -3.131], [6.262, 7.38, -3.131], [2.087, 2.952, -1.044], [-2.087, 2.952, -1.044], [-2.087, 8.855, -1.044], [2.087, 8.855, -1.044], [0.0, 10.331, -1.044], [4.174, 4.428, -1.044], [-4.174, 4.428, -1.044], [0.0, 4.428, -1.044], [4.174, 5.904, 1.044], [0.0, 5.904, 1.044], [-8.349, 5.904, 1.044], [-4.174, 5.904, 1.044], [-6.262, 7.38, 1.044], [6.262, 7.38, 1.044], [-2.087, 7.38, 1.044], [2.087, 7.38, 1.044], [-2.087, 2.952, 3.131], [2.087, 8.855, 3.131], [2.087, 2.952, 3.131], [-2.087, 8.855, 3.131], [4.174, 4.428, 3.131], [0.0, 4.428, 3.131], [0.0, 10.331, 3.131], [-4.174, 4.428, 3.131], [0.0, 5.904, 5.218], [-4.174, 5.904, 5.218], [4.174, 5.904, 5.218], [0.0, 0.0, 5.218], [6.262, 7.38, 5.218], [2.087, 7.38, 5.218], [-6.262, 7.38, 5.218], [-2.087, 7.38, 5.218], [-0.024, 10.337, 7.306], [4.166, 4.39, 7.27], [-2.109, 2.968, 7.298], [2.08, 8.866, 7.289], [2.031, 2.982, 7.309], [-4.194, 4.481, 7.346], [-2.082, 8.816, 7.358], [-0.038, 4.483, 7.387], [4.241, 5.961, 9.253], [-6.31, 7.4, 9.401], [-2.068, 1.568, 9.433], [-0.012, 11.715, 9.497], [-0.074, 6.06, 9.448], [2.104, 7.418, 9.423], [-4.107, 5.964, 9.513], [-2.111, 7.587, 9.649], [1.371, 9.496, 11.008], [-3.311, 3.389, 10.988], [1.957, 2.709, 11.631], [4.572, 4.372, 11.578], [-0.125, 5.16, 12.22], [-1.903, 7.946, 12.324], [-4.725, 5.872, 12.359], [2.748, 7.188, 12.427], [7.378, 6.549, 12.457], [-2.349, 5.619, 13.542], [0.353, 7.492, 13.54], [3.201, 9.497, 13.53], [-0.533, 2.956, 13.59], [2.196, 4.959, 13.598], [5.046, 6.914, 13.625], [-1.43, 10.151, 13.619], [-4.193, 8.127, 13.635], [-6.999, 6.213, 13.647], [4.602, 4.613, 14.361], [0.878, 9.847, 14.353], [-2.837, 3.269, 14.354], [1.767, 2.595, 14.402], [-0.046, 5.258, 14.436], [-4.693, 5.91, 14.466], [-1.926, 7.866, 14.45], [2.711, 7.197, 14.454], [7.368, 6.562, 14.483], [-3.758, 4.58, 15.34], [-0.992, 6.554, 15.378], [0.862, 3.923, 15.36], [1.788, 8.533, 15.343], [3.66, 5.894, 15.372], [-2.841, 9.198, 15.374], [-1.921, 1.973, 15.383], [-5.638, 7.211, 15.388], [-0.046, 11.146, 15.392], [-1.459, 4.268, 16.073], [3.179, 3.605, 16.057], [-0.51, 8.852, 16.08], [4.12, 8.206, 16.084], [-6.088, 4.909, 16.096], [1.322, 6.226, 16.108], [5.966, 5.569, 16.105], [-3.302, 6.879, 16.11], [0.411, 1.647, 16.105], [1.793, 8.526, 17.903], [-0.99, 6.561, 17.909], [-3.768, 4.595, 17.904], [-0.059, 11.149, 17.903], [-2.843, 9.185, 17.898], [-5.628, 7.215, 17.911], [-1.919, 1.972, 17.908], [3.648, 5.902, 17.898], [0.867, 3.941, 17.902], [4.113, 8.196, 18.609], [1.332, 6.231, 18.616], [-1.452, 4.267, 18.607], [-6.092, 4.922, 18.614], [-0.524, 8.859, 18.609], [-3.311, 6.892, 18.621], [0.402, 1.639, 18.621], [5.971, 5.579, 18.616], [3.186, 3.61, 18.612], [3.186, 9.516, 19.662], [0.4, 7.546, 19.672], [-2.382, 5.578, 19.668], [-7.02, 6.232, 19.671], [-1.453, 10.169, 19.668], [-4.235, 8.204, 19.676], [-0.525, 2.956, 19.667], [5.036, 6.891, 19.666], [2.259, 4.921, 19.667], [2.721, 7.216, 20.382], [-0.066, 5.247, 20.383], [-2.848, 3.283, 20.379], [0.866, 9.841, 20.381], [-1.918, 7.878, 20.379], [-4.704, 5.912, 20.384], [7.363, 6.564, 20.383], [4.574, 4.594, 20.376], [1.791, 2.625, 20.383]]}}, {"contact_face": "(010)", "contact_strains_percent": [6.8, -0.8], "area_angstrom2": 98.6, "formula": "B54In53P55Ta54", "electron_barrier_eV": 0.56, "hole_barrier_eV": 0.77, "interface_energy_J_per_m2": 1.73, "rough_electron_barriers_at_the_semiconductors_upper_and_lower_faces_from_the_field_in_its_middle_eV": [0.49, 0.64], "k_mesh": [4, 2, 1], "largest_force_eV_per_angstrom": 0.112, "relaxation_settled": true, "thickest_mixed_layer_angstrom": 0.0, "contact_atoms": 108, "contact_atoms_over_3.6_angstrom_from_the_semiconductors": 60, "structure_from_the_learned_potential": {"lattice_angstrom": [[4.174, 5.904, 0.0], [-12.523, 5.904, 0.0], [2.564, 1.761, 40.884]], "species": ["Ta", "Ta", "Ta", "Ta", "Ta", "Ta", "Ta", "Ta", "Ta", "B", "B", "B", "B", "B", "B", "B", "B", "B", "B", "B", "B", "B", "B", "B", "B", "B", "B", "Ta", "Ta", "Ta", "Ta", "Ta", "Ta", "Ta", "Ta", "Ta", "P", "P", "P", "P", "P", "In", "In", "P", "In", "In", "P", "P", "In", "In", "P", "P", "In", "In", "In", "In", "P", "P", "In", "P", "P", "In", "In", "In", "In", "In", "P", "P", "P", "P", "In", "In", "In", "In", "P", "P", "P", "P", "In", "In", "In", "In", "P", "P", "P", "P", "In", "In", "In", "In", "P", "P", "P", "P", "In", "In", "In", "In", "P", "P", "P", "P", "In", "In", "In", "In", "P", "P", "P", "P", "In", "P", "P", "In", "In", "P", "P", "In", "P", "In", "P", "In", "In", "P", "In", "P", "In", "P", "P", "In", "P", "In", "P", "In", "In", "In", "In", "In", "In", "P", "P", "P", "P", "P", "Ta", "Ta", "Ta", "Ta", "Ta", "Ta", "Ta", "Ta", "Ta", "B", "B", "B", "B", "B", "B", "B", "B", "B", "B", "B", "B", "B", "B", "B", "B", "B", "B", "Ta", "Ta", "Ta", "Ta", "Ta", "Ta", "Ta", "Ta", "Ta", "Ta", "Ta", "Ta", "Ta", "Ta", "Ta", "Ta", "Ta", "Ta", "B", "B", "B", "B", "B", "B", "B", "B", "B", "B", "B", "B", "B", "B", "B", "B", "B", "B", "Ta", "Ta", "Ta", "Ta", "Ta", "Ta", "Ta", "Ta", "Ta"], "cartesian_positions_angstrom": [[-6.991, 6.123, -16.399], [-3.28, 8.703, -16.395], [-0.978, 1.517, -16.383], [2.733, 4.115, -16.384], [-6.536, 9.356, -16.386], [-10.252, 6.775, -16.377], [-0.515, 4.811, -16.377], [-3.74, 5.465, -16.38], [-4.218, 2.159, -16.37], [-8.85, 4.78, -15.711], [-5.605, 4.134, -15.697], [-7.93, 11.346, -15.685], [1.342, 6.108, -15.675], [0.877, 2.818, -15.667], [-8.394, 8.061, -15.66], [-2.363, 3.491, -15.657], [-5.14, 7.409, -15.662], [-1.898, 6.768, -15.649], [-7.206, 4.453, -14.751], [2.974, 5.764, -14.734], [-3.98, 3.817, -14.726], [-10.475, 5.117, -14.724], [-0.769, 3.168, -14.712], [-0.256, 6.434, -14.635], [-3.544, 7.103, -14.64], [-6.75, 7.734, -14.61], [-10.033, 8.4, -14.608], [-8.601, 6.376, -13.954], [-4.894, 9.102, -13.954], [-8.15, 9.726, -13.948], [1.107, 4.477, -13.939], [-5.384, 5.746, -13.921], [0.612, 1.164, -13.904], [-2.568, 1.837, -13.89], [-1.683, 8.395, -13.857], [-2.126, 5.173, -13.856], [-3.957, 3.74, -12.733], [-7.258, 4.446, -12.719], [2.984, 5.666, -12.709], [-10.475, 5.093, -12.713], [-0.685, 3.203, -12.7], [-6.808, 7.651, -11.861], [-9.924, 8.032, -11.834], [-1.877, 7.123, -11.642], [-4.204, 6.129, -11.254], [0.604, 6.482, -11.002], [-8.37, 4.534, -9.602], [-8.358, 10.589, -9.536], [-2.135, 2.893, -9.478], [-2.206, 8.876, -9.443], [0.025, 4.428, -9.41], [-4.229, 4.434, -9.341], [-6.327, 9.071, -9.296], [2.208, 3.113, -9.188], [-8.324, 5.827, -7.394], [-8.338, 11.801, -7.334], [-2.088, 7.384, -7.34], [-6.289, 7.402, -7.33], [-0.013, 5.896, -7.302], [-2.084, 1.486, -7.298], [-10.402, 7.354, -7.279], [-4.202, 5.944, -7.268], [-6.262, 8.855, -5.218], [-6.262, 2.952, -5.218], [-10.436, 8.855, -5.218], [-2.087, 2.952, -5.218], [-8.349, 4.428, -5.218], [-4.174, 4.428, -5.218], [-8.349, 10.331, -5.218], [0.0, 4.428, -5.218], [-8.349, 5.904, -3.131], [-4.174, 5.904, -3.131], [-12.524, 5.904, -3.131], [0.0, 5.904, -3.131], [-6.262, 7.38, -3.131], [-2.087, 7.38, -3.131], [-10.436, 7.38, -3.131], [-2.087, 1.476, -3.131], [-6.262, 8.855, -1.044], [-6.262, 2.952, -1.044], [-10.436, 8.855, -1.044], [-2.087, 2.952, -1.044], [-8.349, 4.428, -1.044], [-4.174, 4.428, -1.044], [-8.349, 10.331, -1.044], [0.0, 4.428, -1.044], [-8.349, 5.904, 1.044], [-4.174, 5.904, 1.044], [-12.524, 5.904, 1.044], [0.0, 5.904, 1.044], [-6.262, 7.38, 1.044], [-2.087, 7.38, 1.044], [-10.436, 7.38, 1.044], [-2.087, 1.476, 1.044], [-6.262, 8.855, 3.131], [-6.262, 2.952, 3.131], [-10.436, 8.855, 3.131], [-2.087, 2.952, 3.131], [-8.349, 4.428, 3.131], [-4.174, 4.428, 3.131], [-8.349, 10.331, 3.131], [0.0, 4.428, 3.131], [-8.349, 5.904, 5.218], [-4.174, 5.904, 5.218], [-12.524, 5.904, 5.218], [0.0, 5.904, 5.218], [-6.262, 7.38, 5.218], [-2.087, 7.38, 5.218], [-10.436, 7.38, 5.218], [-2.087, 1.476, 5.218], [-2.126, 3.006, 7.238], [-8.347, 10.281, 7.254], [-8.333, 4.383, 7.285], [2.055, 2.964, 7.291], [-6.252, 8.822, 7.322], [-0.029, 4.454, 7.328], [-4.191, 4.488, 7.363], [-2.062, 8.826, 7.368], [-2.096, 1.437, 9.221], [-8.355, 11.754, 9.31], [-10.447, 7.325, 9.312], [-8.366, 5.843, 9.364], [-0.018, 5.907, 9.447], [-6.295, 7.376, 9.438], [-4.155, 5.951, 9.498], [-2.067, 7.464, 9.605], [-2.08, 2.893, 11.303], [0.114, 4.245, 11.448], [-8.437, 10.426, 11.489], [-10.286, 8.619, 11.51], [-8.493, 4.588, 11.586], [-6.308, 8.836, 11.6], [-4.045, 4.495, 11.635], [-6.329, 3.192, 11.724], [2.751, 6.448, 12.763], [-9.233, 6.576, 13.354], [-3.122, 5.908, 13.763], [0.038, 5.328, 13.813], [-6.232, 6.682, 13.837], [-6.744, 3.26, 14.651], [-3.52, 2.663, 14.715], [-5.854, 9.796, 14.729], [-0.158, 2.015, 14.734], [-9.076, 10.351, 14.772], [2.057, 6.52, 15.88], [-8.148, 5.233, 15.898], [-1.201, 7.219, 15.895], [-4.393, 7.88, 15.918], [-4.935, 4.585, 15.919], [-11.4, 5.867, 15.929], [-1.672, 3.903, 15.938], [-7.699, 8.532, 15.971], [1.6, 3.272, 15.993], [-6.295, 6.558, 16.632], [-9.558, 7.208, 16.659], [-3.051, 5.889, 16.654], [0.212, 5.22, 16.67], [-3.536, 2.616, 16.722], [-5.82, 9.818, 16.743], [-6.754, 3.279, 16.743], [-0.29, 1.942, 16.749], [-9.059, 10.479, 16.778], [-4.671, 6.225, 17.661], [-1.422, 5.564, 17.666], [-7.919, 6.867, 17.678], [-1.894, 2.272, 17.68], [-5.141, 2.946, 17.678], [-4.199, 9.502, 17.688], [-11.167, 7.52, 17.705], [1.821, 4.911, 17.709], [-7.448, 10.152, 17.709], [0.429, 6.861, 18.385], [-6.055, 8.164, 18.395], [-3.278, 4.267, 18.391], [-9.766, 5.572, 18.399], [-6.522, 4.932, 18.394], [-2.81, 7.516, 18.393], [-0.035, 3.604, 18.406], [-0.497, 0.315, 18.414], [-9.306, 8.822, 18.425], [-1.891, 2.288, 20.21], [1.822, 4.908, 20.222], [-11.167, 7.533, 20.221], [-5.131, 2.943, 20.203], [-1.422, 5.566, 20.212], [-4.203, 9.502, 20.208], [-4.667, 6.222, 20.211], [-7.45, 10.155, 20.218], [-7.916, 6.877, 20.218], [-0.035, 3.599, 20.922], [-0.498, 0.317, 20.922], [-9.309, 8.844, 20.928], [-3.278, 4.254, 20.912], [0.431, 6.878, 20.912], [-6.524, 4.91, 20.909], [-2.812, 7.534, 20.909], [-9.772, 5.564, 20.917], [-6.06, 8.188, 20.914], [-1.653, 3.927, 21.984], [2.054, 6.552, 21.984], [1.59, 3.27, 21.989], [-4.898, 4.582, 21.975], [-1.188, 7.208, 21.978], [-8.148, 5.236, 21.981], [-4.436, 7.862, 21.977], [-11.397, 5.892, 21.986], [-7.686, 8.516, 21.989], [-0.265, 1.957, 22.69], [-9.08, 10.487, 22.691], [-9.54, 7.201, 22.692], [-3.507, 2.615, 22.682], [0.199, 5.241, 22.692], [-6.75, 3.269, 22.677], [-3.039, 5.895, 22.683], [-5.828, 9.827, 22.684], [-6.289, 6.548, 22.685]]}, "structure_relaxed_in_r2scan": {"lattice_angstrom": [[4.174, 5.904, 0.0], [-12.523, 5.904, 0.0], [2.562, 1.743, 40.896]], "species": ["Ta", "Ta", "Ta", "Ta", "Ta", "Ta", "Ta", "Ta", "Ta", "B", "B", "B", "B", "B", "B", "B", "B", "B", "B", "B", "B", "B", "B", "B", "B", "B", "B", "Ta", "Ta", "Ta", "Ta", "Ta", "Ta", "Ta", "Ta", "Ta", "P", "P", "P", "P", "P", "In", "In", "P", "In", "In", "P", "P", "In", "In", "P", "P", "In", "In", "In", "In", "P", "P", "In", "P", "P", "In", "In", "In", "In", "In", "P", "P", "P", "P", "In", "In", "In", "In", "P", "P", "P", "P", "In", "In", "In", "In", "P", "P", "P", "P", "In", "In", "In", "In", "P", "P", "P", "P", "In", "In", "In", "In", "P", "P", "P", "P", "In", "In", "In", "In", "P", "P", "P", "P", "In", "P", "P", "In", "In", "P", "P", "In", "P", "In", "P", "In", "In", "P", "In", "P", "In", "P", "P", "In", "P", "In", "P", "In", "In", "In", "In", "In", "In", "P", "P", "P", "P", "P", "Ta", "Ta", "Ta", "Ta", "Ta", "Ta", "Ta", "Ta", "Ta", "B", "B", "B", "B", "B", "B", "B", "B", "B", "B", "B", "B", "B", "B", "B", "B", "B", "B", "Ta", "Ta", "Ta", "Ta", "Ta", "Ta", "Ta", "Ta", "Ta", "Ta", "Ta", "Ta", "Ta", "Ta", "Ta", "Ta", "Ta", "Ta", "B", "B", "B", "B", "B", "B", "B", "B", "B", "B", "B", "B", "B", "B", "B", "B", "B", "B", "Ta", "Ta", "Ta", "Ta", "Ta", "Ta", "Ta", "Ta", "Ta"], "cartesian_positions_angstrom": [[-6.997, 6.12, -16.397], [-3.291, 8.711, -16.406], [-0.975, 1.515, -16.391], [2.736, 4.126, -16.389], [-6.542, 9.364, -16.391], [-10.246, 6.773, -16.367], [-0.522, 4.823, -16.38], [-3.742, 5.47, -16.393], [-4.223, 2.156, -16.374], [-8.84, 4.766, -15.705], [-5.607, 4.144, -15.718], [-7.924, 11.347, -15.687], [1.341, 6.116, -15.678], [0.891, 2.819, -15.67], [-8.39, 8.069, -15.633], [-2.368, 3.488, -15.677], [-5.149, 7.404, -15.645], [-1.904, 6.773, -15.628], [-7.198, 4.438, -14.754], [3.0, 5.769, -14.735], [-3.986, 3.827, -14.732], [-10.467, 5.113, -14.72], [-0.792, 3.18, -14.72], [-0.237, 6.426, -14.657], [-3.536, 7.093, -14.655], [-6.76, 7.731, -14.656], [-10.059, 8.419, -14.654], [-8.598, 6.363, -13.926], [-4.896, 9.09, -13.937], [-8.166, 9.75, -13.921], [1.119, 4.479, -13.935], [-5.388, 5.726, -13.894], [0.594, 1.178, -13.882], [-2.561, 1.828, -13.889], [-1.696, 8.42, -13.865], [-2.117, 5.163, -13.828], [-3.944, 3.718, -12.729], [-7.266, 4.43, -12.7], [2.915, 5.695, -12.674], [-10.495, 5.127, -12.682], [-0.63, 3.228, -12.686], [-6.759, 7.678, -11.859], [-9.874, 7.939, -11.765], [-1.869, 7.073, -11.688], [-4.206, 6.098, -11.259], [0.558, 6.529, -10.857], [-8.363, 4.574, -9.654], [-8.36, 10.61, -9.549], [-2.153, 2.888, -9.445], [-2.233, 8.896, -9.414], [0.017, 4.4, -9.438], [-4.236, 4.419, -9.346], [-6.322, 9.084, -9.33], [2.22, 3.115, -9.191], [-8.315, 5.827, -7.401], [-8.33, 11.798, -7.332], [-2.09, 7.373, -7.342], [-6.284, 7.417, -7.342], [-0.01, 5.873, -7.305], [-2.089, 1.469, -7.282], [-10.394, 7.353, -7.279], [-4.21, 5.942, -7.266], [-6.262, 8.855, -5.218], [-6.262, 2.952, -5.218], [-10.436, 8.855, -5.218], [-2.087, 2.952, -5.218], [-8.349, 4.428, -5.218], [-4.174, 4.428, -5.218], [-8.349, 10.331, -5.218], [0.0, 4.428, -5.218], [-8.349, 5.904, -3.131], [-4.174, 5.904, -3.131], [-12.524, 5.904, -3.131], [0.0, 5.904, -3.131], [-6.262, 7.38, -3.131], [-2.087, 7.38, -3.131], [-10.436, 7.38, -3.131], [-2.087, 1.476, -3.131], [-6.262, 8.855, -1.044], [-6.262, 2.952, -1.044], [-10.436, 8.855, -1.044], [-2.087, 2.952, -1.044], [-8.349, 4.428, -1.044], [-4.174, 4.428, -1.044], [-8.349, 10.331, -1.044], [0.0, 4.428, -1.044], [-8.349, 5.904, 1.044], [-4.174, 5.904, 1.044], [-12.524, 5.904, 1.044], [0.0, 5.904, 1.044], [-6.262, 7.38, 1.044], [-2.087, 7.38, 1.044], [-10.436, 7.38, 1.044], [-2.087, 1.476, 1.044], [-6.262, 8.855, 3.131], [-6.262, 2.952, 3.131], [-10.436, 8.855, 3.131], [-2.087, 2.952, 3.131], [-8.349, 4.428, 3.131], [-4.174, 4.428, 3.131], [-8.349, 10.331, 3.131], [0.0, 4.428, 3.131], [-8.349, 5.904, 5.218], [-4.174, 5.904, 5.218], [-12.524, 5.904, 5.218], [0.0, 5.904, 5.218], [-6.262, 7.38, 5.218], [-2.087, 7.38, 5.218], [-10.436, 7.38, 5.218], [-2.087, 1.476, 5.218], [-2.12, 3.016, 7.237], [-8.348, 10.297, 7.265], [-8.329, 4.392, 7.288], [2.056, 2.972, 7.287], [-6.253, 8.833, 7.315], [-0.024, 4.468, 7.336], [-4.189, 4.501, 7.376], [-2.056, 8.833, 7.368], [-2.096, 1.49, 9.243], [-8.366, 11.782, 9.32], [-10.449, 7.345, 9.31], [-8.357, 5.877, 9.349], [0.0, 5.93, 9.455], [-6.292, 7.414, 9.435], [-4.154, 5.98, 9.511], [-2.06, 7.486, 9.604], [-2.076, 2.926, 11.352], [0.115, 4.29, 11.485], [-8.446, 10.464, 11.514], [-10.283, 8.646, 11.506], [-8.475, 4.604, 11.564], [-6.311, 8.869, 11.593], [-4.055, 4.531, 11.668], [-6.33, 3.152, 11.77], [2.675, 6.446, 12.753], [-9.181, 6.571, 13.274], [-3.159, 6.005, 13.722], [-0.044, 5.384, 13.805], [-6.231, 6.814, 13.784], [-6.752, 3.281, 14.612], [-3.485, 2.655, 14.682], [-5.866, 9.8, 14.711], [-0.118, 1.958, 14.718], [-9.12, 10.34, 14.766], [2.052, 6.494, 15.864], [-8.124, 5.208, 15.873], [-1.222, 7.255, 15.84], [-4.4, 7.897, 15.889], [-4.926, 4.548, 15.901], [-11.422, 5.865, 15.935], [-1.653, 3.845, 15.902], [-7.709, 8.539, 15.96], [1.607, 3.236, 15.98], [-6.297, 6.536, 16.675], [-9.576, 7.203, 16.694], [-3.038, 5.872, 16.658], [0.233, 5.173, 16.686], [-3.552, 2.607, 16.714], [-5.802, 9.806, 16.745], [-6.759, 3.285, 16.748], [-0.321, 1.921, 16.756], [-9.042, 10.46, 16.795], [-4.668, 6.213, 17.633], [-1.422, 5.551, 17.61], [-7.913, 6.855, 17.66], [-1.894, 2.254, 17.68], [-5.147, 2.942, 17.679], [-4.192, 9.501, 17.695], [-11.152, 7.502, 17.709], [1.81, 4.89, 17.703], [-7.445, 10.137, 17.718], [0.419, 6.847, 18.364], [-6.053, 8.157, 18.389], [-3.272, 4.256, 18.376], [-9.766, 5.56, 18.396], [-6.519, 4.917, 18.4], [-2.818, 7.514, 18.377], [-0.036, 3.587, 18.409], [-0.498, 0.289, 18.425], [-9.304, 8.814, 18.43], [-1.896, 2.269, 20.21], [1.821, 4.898, 20.222], [-11.173, 7.514, 20.228], [-5.136, 2.929, 20.202], [-1.421, 5.544, 20.208], [-4.202, 9.489, 20.211], [-4.665, 6.208, 20.211], [-7.449, 10.144, 20.223], [-7.918, 6.864, 20.222], [-0.04, 3.582, 20.929], [-0.497, 0.302, 20.926], [-9.304, 8.829, 20.935], [-3.28, 4.24, 20.914], [0.43, 6.863, 20.909], [-6.525, 4.9, 20.92], [-2.814, 7.519, 20.909], [-9.771, 5.553, 20.923], [-6.055, 8.173, 20.921], [-1.655, 3.91, 21.984], [2.048, 6.538, 21.985], [1.593, 3.254, 21.996], [-4.897, 4.566, 21.975], [-1.193, 7.193, 21.974], [-8.144, 5.22, 21.987], [-4.442, 7.854, 21.978], [-11.393, 5.878, 21.992], [-7.687, 8.503, 21.994], [-0.264, 1.945, 22.697], [-9.084, 10.473, 22.698], [-9.538, 7.191, 22.699], [-3.507, 2.596, 22.687], [0.197, 5.225, 22.694], [-6.754, 3.253, 22.682], [-3.041, 5.881, 22.687], [-5.832, 9.818, 22.696], [-6.288, 6.532, 22.693]]}}], "notes_on_the_results": {"notes": ["the search could add or remove atoms at the chemical potentials given, as if from a reservoir, and the interface energy includes what that gained; had the two crystals been their only source, with pure elements left over, the same cells would give 2.52 J/m², or less if those elements reacted in turn"]}, "run_times": ["structure search with the learned potential PET-MAD, 3 runs (207 to 228 atoms): 1,074 to 2,154 s each on 16 vCPUs (AMD EPYC).", "r²SCAN relaxation in our DFT code, 2 runs (207 to 216 atoms): 258 to 335 s each on 16 vCPUs (AMD EPYC).", "r²SCAN single point in our DFT code (207 atoms): 505 s on 60 vCPUs (AMD EPYC).", "r²SCAN single point in our DFT code (216 atoms): 109 s on 60 vCPUs (AMD EPYC)."]}